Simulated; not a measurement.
{"formula": "Rb3Y3PaSe8", "space_group": "R-3m", "property": "effective masses", "method": {"name": "r²SCAN+rVV10 without spin–orbit coupling or phonons, as the bare bands' conductivity masses, averaged over each edge's carriers at 300 K", "program": "The DFT code and BoltzTraP2 26.3.1", "known_error": "We have no test on magnets or on bands as narrow as its holes', whose masses depend strongly on the functional, and whose real carriers often hop as small polarons."}, "notes": ["A carrier's mass is the harmonic mean over directions.", "The distance to the next band is the least at one k-point, among the states within 0.1 eV of the edge.", "The masses are averaged over magnetic domains.", "The moments are held in their order, which a real crystal may have lost at 300 K. Another order, even of nearly the same energy, can halve or double a heavy mass.", "Values are capped at 50 mₑ. A heavier mass is only rough, and the interpolation's noise can make it far too light.", "In reality an actinide's 5f bands are much changed by spin–orbit coupling and by correlation, which are left out, so the figures for any edge that is made of them are only a rough guide.", "The remaining notes are on the crystal's structure and ground state.", "Few compounds of Pa have been made, so a missing competing phase is likelier than usual.", "A partly filled 5f shell has several states in r²SCAN, and a calculation can end in one that is up to 0.1 eV per atom above the lowest, with another gap and another ranking of the magnetic orders.", "r²SCAN puts the filled 5f levels of protactinium too high and the empty ones too low, so the real gap may be much wider than r²SCAN's.", "With spin–orbit coupling a gap in r²SCAN+rVV10 is usually too narrow, so it needn't be nearer the real one than the gap without.", "r²SCAN+rVV10 can choose the wrong magnetic order, or give one to a crystal that really has none."], "caution": "Some of these results are doubtful; see the notes after them.", "values": {"electron_mass_mₑ": 0.94, "electron_masses_by_direction_mₑ": {"in the ab plane": 0.92, "along c": 0.97}, "electron_density_of_states_mass_mₑ": 0.81, "effective_density_of_conduction_states_at_300_K_per_cm3": 1.8e+19, "distance_to_the_next_conduction_band_of_its_spin_eV": 0.11, "hole_mass_mₑ": "over 50", "hole_masses_by_direction_mₑ": {"in the ab plane": "over 50", "along c": "over 50"}, "hole_density_of_states_mass_mₑ": 17, "effective_density_of_valence_states_at_300_K_per_cm3": 1.8e+21, "distance_to_the_next_valence_band_of_its_spin_eV": 1.68}, "structure": {"cell": {"a": 8.353, "c": 23.996}, "sites": [["Rb", "9d", 0.5, 0, 0.5], ["Y", "9e", 0.5, 0, 0], ["Pa", "3a", 0, 0, 0], ["Se", "6c", 0, 0, 0.268], ["Se", "18h", 0.1667, 0.8333, 0.0653]], "relaxed_in": "r²SCAN+rVV10", "starting_structure": "a calculated one from the Alexandria database"}, "ground_state": {"method": "r²SCAN+rVV10", "program": "dft", "energy_above_hull_meV_per_atom": 4, "magnetic_order": "antiferromagnetic", "kind_of_order_is_decided_in_this_method": false}, "notes_on_the_results": {"notes": ["Holes: 380 mₑ in the ab plane and 2400 along c, with a harmonic mean of 530. Their density-of-states mass, with all bands and valleys, is 16.9 mₑ. At the edge's own wavevector, the next band of its spin lies 1.87 eV lower. Among the states within 0.1 eV of the edge, that vertical distance falls to about 1.68 eV.", "The gap of these bands, 0.73 eV, is well under HSE06's, 2.06, so their edges may be other states than the real ones, or have other shapes.", "The magnetic cell is twice as large as the crystal's primitive cell. That folds the bands, so the next band can be the same one, brought from another wavevector.", "The remaining notes are on the crystal's structure and ground state.", "The ground state's moments on protactinium are the spins alone, without the orbital moments that spin–orbit coupling brings. The real moments on protactinium, and their order, may be quite different, or they may vanish.", "The magnetic order is undecided, since the lowest states are too close to rank with confidence. The spins lie 8.4 Å or more apart and hardly couple, so they would be paramagnetic at all but the lowest temperatures.", "The ground state's band edges weren't searched for again with spin–orbit coupling, so its gap with that may be too wide."]}, "run_times": {"this_property": ["r²SCAN+rVV10 single point with band energies, 6 runs (30 atoms, 54 k-points, spin-polarised): from 48 s (bands at 22 k-points) to 7.6 min (bands at 320 k-points) on 16 vCPUs, summing to 23 min.", "BoltzTraP2, band interpolation and Boltzmann transport (30 atoms, 14 bands, 245 irreducible k-points): 5 s on 4 vCPUs (AMD EPYC).", "Together these used 6.0 vCPU-hours."]}}